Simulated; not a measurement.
{"formula": "Hf5Co4Zn", "space_group": "P4/mmm", "property": "magnetocrystalline anisotropy and orbital moments", "method": {"name": "r²SCAN with spin–orbit coupling, in the projected form, by second variation, summed by tetrahedra", "program": "dft", "known_error": "On 20 ferromagnetic metals in our tests, given their measured structures and orders, it had the measured easy direction for 16 and the anisotropy constant within a factor of two for 10, but another order can reverse its sign. r²SCAN has no unique form for spins that can tilt. On 60 random magnets with small cells, in the DFT code but with smearing, older PAW data and coarser k-meshes, the spin–orbit part in its multicollinear form, which we trust less, differed from the projected form's by a median of 21%, and had the other sign for 6. In the projected form, second variation came within 10% of self-consistent runs for 56 of the 58 of those that had both."}, "notes": ["With so heavy an element, second variation can be a third off a self-consistent result.", "The anisotropy is for 0 K, and includes the dipolar energy. We haven't tested the orbital moments against measurements.", "The remaining notes are on the crystal's structure and ground state.", "r²SCAN puts the magnetic metals Cr, Fe and Co too low in energy beside many of their compounds, so one that has been made can seem unstable, most of all where that element is among its competing phases.", "r²SCAN can give a metal moments that are too large, or that the real one lacks, and can choose the wrong order."], "caution": "The crystal's structure or ground state is in some doubt; see the notes after the results.", "structure": {"cell": {"a": 3.18, "c": 16.109}, "sites": [["Hf", "1a", 0, 0, 0], ["Hf", "2g", 0, 0, 0.1962], ["Hf", "2g", 0, 0, 0.3925], ["Co", "2h", 0.5, 0.5, 0.098], ["Co", "2h", 0.5, 0.5, 0.2957], ["Zn", "1d", 0.5, 0.5, 0.5]], "relaxed_in": "r²SCAN", "starting_structure": "a calculated one from the Alexandria database"}, "values": {"anisotropy_constant_MJ_per_m3": 0.51, "anisotropy_energy_meV_per_magnetic_atom": 0.13, "easy_axis": "c", "direction_is_clear_of_the_k_point_error": true, "orbital_moments_μB": {"spins along c": {"Hf1": -0.015, "Hf2": -0.016, "Hf3": -0.019, "Co1": 0.069, "Co2": 0.07}, "spins along [110]": {"Hf1": -0.018, "Hf2": -0.015, "Hf3": -0.001, "Co1": 0.069, "Co2": 0.071}}}, "ground_state": {"method": "r²SCAN", "program": "dft", "energy_above_hull_meV_per_atom": 10, "magnetic_order": "antiferromagnetic", "kind_of_order_is_decided_in_this_method": false}, "notes_on_the_results": {"notes": ["In the calculated order, spins are parallel out to 6.36 Å, and opposed in all of the Co2–Co2 pairs at 6.58 Å and in none of the Co1–Co2 pairs at 7.09 Å. An element's sites are numbered as they come in the structure. The real crystal's pattern can be another.", "Spin–orbit coupling is added to the collinear state by second variation. In r²SCAN the spin moments within atomic spheres are Hf1 ±0.20, Hf2 ±0.18, Hf3 ±0.03, Co1 ±1.45, Co2 ±1.50 μB.", "The easy axis is c. Spins at right angles to it, along [110], cost 0.129 meV per magnetic atom more, so K = 0.51 MJ/m³, to within about 0.14 from the k-points and how they are summed.", "In meV per magnetic atom, the energy along [110] less that along c is made of +0.212 from spin–orbit coupling in second variation with smearing, −0.070 from removing the smearing and −0.013 from the dipolar fields between the atoms (without a sample's shape). Half the change in each element's spin–orbit energy is Hf +0.334, Co −0.001, Zn −0.009. That splits what two elements cause together equally between them, and would add up to the first part if second order were exact. Here the shares add up to +0.324, which is far from it, so they are at best a rough guide to which element causes the anisotropy.", "Orbital moments are means over a site's atoms, projected on orthogonalised (Löwdin) atomic orbitals, in second variation, and positive where parallel to the atom's spin.", "The dipolar part is summed over the spin density of the run without spin–orbit coupling. It leaves out each atom's field on itself, taking an atom to be all the points that lie nearest to it.", "In its projected form, r²SCAN sees the spin density only along the direction that is being tested, so a tilt of the spins away from that direction has no exchange field.", "By the DFT code's own check, second variation's spin–orbit part may be off even in sign, through terms of higher order in the coupling or too coarse a k-mesh.", "The finest k-mesh has 4,374 points. The directions' energies are summed on it by tetrahedra, which have no smearing but converge more slowly with the k-mesh. The density, the spin and orbital moments and the elements' shares have a Gaussian smearing of 0.1 eV. The PAW data and the cutoff, of 561 eV, are the defaults of the DFT code.", "The remaining notes are on the crystal's structure and ground state.", "The magnetic order is undecided, since the lowest states are too close to rank with confidence."]}, "run_times": {"this_property": ["r²SCAN single point (20 atoms, 162 k-points, spin-polarised): 23 s on 16 vCPUs (Intel Xeon).", "NumPy and SciPy, dipolar sum over the spin density: 4 s on 16 vCPUs (Intel Xeon).", "r²SCAN single point with force-theorem magnetic anisotropy, continued from the converged state, 3 runs (20 atoms, 162 k-points, spin-polarised): from 1.7 min to 12 min (4,374-point k-mesh for the non-self-consistent bands) on 16 vCPUs (Intel Xeon), summing to 20 min.", "Together these used 5.4 vCPU-hours."]}}